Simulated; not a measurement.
{"formula": "Ag2CdZn3Ga2S8", "space_group": "P1", "property": "point defect", "of": {"defect": "Ag vacancy", "site": ["Ag", "1a", 0, 0, 0]}, "method": {"name": "r²SCAN supercell at one k-point, searched from several starting structures in PBEsol, corrected for its size, and set against HSE06's band edges", "program": "VASP 6.6.1, with our DFT code for the band edges and the permittivity, and pydefect 0.10.1 for the correction", "known_error": "This sort of defect wasn't checked systematically, but donors' levels deeper than 0.1 eV were 0.4 eV from measured ones on average, and anion vacancies' 0.6 eV, and localised holes were up to 0.8 eV too deep; formation energies were 0.5 eV off for Schottky and Frenkel pairs, nearly all in halides, and a like calculation of neutral oxygen vacancies was 0.8 eV off."}, "notes": ["Charges from +1 to −1 were calculated, in a supercell of 64 atoms whose images lie 12.2 Å apart. There, at one mean-value k-point, away from Γ, VASP relaxed nine defect structures with PBEsol, and then, with r²SCAN, the best at each charge that the defect held. A relaxation stops, often at its first step in the second functional, once it is predicted to gain under 4 meV more in the first or 8 meV in the second, and that gain is counted. One that runs out of steps may have up to 50 meV left. The size correction (after Kumagai and Oba) uses a static permittivity of 8.6 to 9.0 by axis. Of two sites it is on the one that is lowest at a charge of −1, by 0.02 eV in PBEsol. Its other charges were started only there, and on another site its levels may differ.", "The remaining notes are on the crystal's structure and ground state.", "r²SCAN puts Cu's and Ag's filled d levels too high, so such a compound's gap is typically 0.6 to 1.1 eV too narrow, and can close."], "caution": "Some of these results are doubtful; see the notes after them.", "values": {"host_band_gap_eV": 2.66, "stable_charges": [0, -1], "further_charges_may_be_stable": true, "transition_levels": [{"charges": "0/-1", "above_valence_band_eV": 0.3, "below_conduction_band_eV": 2.36, "kind": "hole localised at the defect"}], "formation_energy_with_fermi_level_at_valence_band_top_eV": {"+1": 1.48, "0": 1.28, "-1": 1.58}, "formation_energy_with_fermi_level_in_mid_gap_eV": 0.25, "growth_for_these_energies": {"favours_the_defect": "most", "chemical_potentials_from_elements_at_0_K_eV": {"Ag": -0.38}, "in_equilibrium_with": ["the phases into which the crystal would decompose, in its place", "elemental S", "solid ZnS from the Materials Project", "solid CdGa₂S₄ from the Materials Project"]}, "opposite_growth": {"chemical_potentials_from_elements_at_0_K_eV": {"Ag": 0.0}, "in_equilibrium_with": ["the phases into which the crystal would decompose, in its place", "elemental Ag"], "adds_to_formation_energy_eV": 0.38}, "unpaired_electrons": {"0": 1, "-1": 0}, "capture_of_a_carrier": {"charge_before": 0, "captures": "electron", "zero_phonon_line_eV": 2.36, "relaxation_energy_eV": 0.85, "mean_phonon_energy_meV": 16, "huang_rhys_factor": 52.9, "classical_barrier_to_nonradiative_capture_eV": 0.67, "emission_peak_if_radiative_eV": 1.51, "emission_width_at_300_K_eV": 0.5}}, "structure": {"cell": {"a": 6.421, "b": 6.683, "c": 7.917, "alpha": 90.15, "beta": 90.03, "gamma": 89.86}, "sites": [["Ag", "1a", 0, 0, 0], ["Ag", "1a", 0.4882, 0.3203, 0.515], ["Cd", "1a", 0.9903, 0.4999, 0.2605], ["Zn", "1a", 0.4889, 0.8412, 0.2557], ["Zn", "1a", 0.4868, 0.833, 0.7584], ["Zn", "1a", 0.9888, 0.4995, 0.7581], ["Ga", "1a", 0.4896, 0.3445, 1.0032], ["Ga", "1a", 0.985, 0.9879, 0.5137], ["S", "1a", 0.3424, 0.9647, 0.5087], ["S", "1a", 0.3532, 0.5067, 0.775], ["S", "1a", 0.3851, 0.5047, 0.2431], ["S", "1a", 0.3915, 0.0129, 0.0058], ["S", "1a", 0.8438, 0.3524, 0.9934], ["S", "1a", 0.8523, 0.8547, 0.2726], ["S", "1a", 0.8528, 0.823, 0.7412], ["S", "1a", 0.8839, 0.3138, 0.5241]], "relaxed_in": "r²SCAN", "starting_structure": "a calculated one from the Materials Project"}, "ground_state": {"method": "r²SCAN", "program": "our DFT code", "energy_above_hull_meV_per_atom": 8, "magnetic_order": "none"}, "notes_on_the_results": {"notes": ["Aligned by the mean electrostatic potential, HSE06's valence-band top lies 0.47 eV below r²SCAN's, and its conduction-band bottom 0.21 eV above r²SCAN's, whose gap is 1.99 eV with the supercell's settings. Unless it is said below, a deep level stays put while those edges move, so its depth changes by that edge's shift.", "At the level (0/−1) the hole is localised on and around one Ag (one with 4 S neighbours). Its energy is taken from the orbital that it empties, in the distorted cell with that orbital filled, since r²SCAN would spread it out, and moves with the valence-band top from r²SCAN to HSE06. It isn't known whether the defect can turn positive, since no starting structure put a second hole into the first one's distortion.", "At a charge of −1, its 4 nearest S (at first 2.52 to 2.56 Å away) move about 0.15 Å inwards. At a charge of 0 the defect has the localised hole. 40% of its orbital is on one Ag, with 42% in all on three S nearby. The Ag's 4 bonds to S, of 2.50 to 2.56 Å, change by between −0.05 and +0.31 Å. The Ag moves 0.56 Å relative to those neighbours. Of the atoms that hold it, one Ag and one S close from 4.05 to 2.74 Å.", "At a charge of +1 it or the atoms near it can rearrange, but the best such structure that was found misses being stable by 0.20 eV where it comes nearest: one S atom nearby moves 1.1 Å towards the site, and then has 1 S at 2.12 Å and 1 Ga at 2.43 Å, while one other S atom moves 0.8 Å towards the site.", "These energies put the crystal 8 meV per atom above its competing phases of other formulas, which is within the functional's error, so it is taken as level with them, which narrows the chemical potentials' range or fixes them.", "At a charge of 0 the defect can capture an electron from the conduction-band bottom, which frees 2.36 eV. The atoms then move, by 8.9 amu^½ Å in mass-weighted distance, and give 0.85 eV to phonons, so the emission peaks at 1.51 eV. Of that relaxation, 0.11 eV is the correction for the cell's size, mostly for the ions' polarisation beyond it. The motion and its forces are only those within the cell. By the forces that set off that motion, the phonons' mean energy is 16 meV, and so the Huang–Rhys factor is 53. That makes the band 0.28 eV wide at half its height in the cold, and 0.50 eV at 300 K. The two states' parabolas cross 0.67 eV up, which is the classical barrier to capture without light. Any error in HSE06's gap passes into these energies. Stiff modes rule the phonons' mean energy, so the Huang–Rhys factor is a lower bound. In our tests in GaN, this method's emission peaks were 0.15 to 0.9 eV too low.", "With the Fermi level less than 1.08 eV below the conduction-band bottom its energy is below zero, so it would form until it had pushed the Fermi level back.", "Only the nearest neighbours are listed, so longer bonds may be left out. HSE06 often makes so wide a gap too narrow, by a few tenths of an eV or, in the widest, by over 2 eV, so levels may lie further from one edge or both than is given, and one just inside the true gap may be missed. The edges' error also passes into the formation energies of charged states, and of those with a shallow or localised carrier."]}, "run_times": {"this_property": ["Our DFT code, r²SCAN single point (16 atoms, 36 k-points): 23 s on 4 vCPUs (AMD EPYC).", "Our DFT code, HSE06 single point with band energies (16 atoms, 36 k-points, bands at 1 k-point): 5.1 min on 16 vCPUs (AMD EPYC).", "Our DFT code, r²SCAN single point with band energies (16 atoms, 60 k-points, bands at 4 k-points): 17 s on 16 vCPUs (AMD EPYC).", "Our DFT code, r²SCAN DFPT Γ-point phonons, permittivity and Born charges with their ground state (16 atoms, 48 k-points, further k-points of its own for the field's response): 3.4 min on 16 vCPUs (AMD EPYC).", "pydefect, finite-size charge corrections, 14 runs: 2 to 3 s each on 4 vCPUs (AMD EPYC), summing to 35 s.", "Its runs, timed or not, include those on the perfect crystal, and any on an element, but not those behind its hull of competing phases."]}}